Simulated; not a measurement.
{"formula": "Ag2HgGeS4", "space_group": "Pc", "property": "band gap under pressure", "method": {"name": "r²SCAN, from cells of slightly less and more volume with the shape and atoms relaxed, at 0 K", "program": "dft", "known_error": "In our tests of r²SCAN on nine mostly stiff crystals without moments, the gap's dE/d ln V was on average 1.0 eV from the measured one and its dE/dP 7 meV per GPa, though a soft crystal's error per GPa can be many times that."}, "notes": ["The slopes leave out spin–orbit coupling, which can change them.", "The remaining notes are on the crystal's structure and ground state.", "r²SCAN puts Cu's and Ag's filled d levels too high, so such a compound's gap is typically 0.6 to 1.1 eV too narrow, and can close."], "values": {"gap_slope_with_pressure_meV_per_GPa": 29.4, "gap_slope_with_log_volume_eV": -1.67, "least_direct_gap_slope_with_log_volume_eV": -1.67, "hydrostatic_bulk_modulus_GPa": 56.5}, "structure": {"cell": {"a": 6.661, "b": 6.928, "c": 10.405, "beta": 129.46}, "sites": [["Ag", "2a", 0, 0.1512, 0], ["Ag", "2a", 0.2283, 0.317, 0.7537], ["Hg", "2a", 0.7211, 0.3116, 0.2383], ["Ge", "2a", 0.491, 0.1822, 0.4975], ["S", "2a", 0.1596, 0.1835, 0.5001], ["S", "2a", 0.3676, 0.3322, 0.267], ["S", "2a", 0.6081, 0.1179, 0.9922], ["S", "2a", 0.8278, 0.3295, 0.7285]], "relaxed_in": "r²SCAN", "starting_structure": "a calculated one from the Materials Project"}, "ground_state": {"method": "r²SCAN", "program": "dft", "energy_above_hull_meV_per_atom": 0, "band_gap_eV": 0.87, "band_gap_with_spin_orbit_eV": 0.85, "magnetic_order": "none"}, "notes_on_the_results": {"notes": ["With 2% less and more volume (steps of 0.02 in ln V), and the shape and atoms relaxed, the pressure changes by +1.18 and −1.08 GPa, which is a bulk modulus of 56.5 GPa. Each 1% of volume changes a by 0.26%, b by 0.32% and c by 0.38%, and the angles too.", "The r²SCAN gap changes by +36 meV when squeezed and by −31 meV when stretched, so dE/d ln V is −1.67 eV and dE/dP is 29.4 meV per GPa.", "The gap stays direct, so the least direct gap has nearly the same slope."]}, "run_times": {"this_property": ["r²SCAN relaxation in a fixed cell, 7 runs (16 atoms, 120 k-points): from 23 s (2 steps) to 51 s (5 steps) on 16 vCPUs (AMD EPYC), summing to 4.3 min.", "r²SCAN single point with band energies, 3 runs (16 atoms, 72 k-points, bands at 56 k-points): 15 to 19 s each on 16 vCPUs (AMD EPYC), summing to 49 s.", "Together these used 83 vCPU-minutes."]}}